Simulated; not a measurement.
{"material": "amorphous P₀.₉La₀.₁O₂.₄ on GaN", "family": "amorphous insulators on GaN and silicon carbide", "design": {"channel": "GaN", "host": "P", "guest": "La", "share": 0.1, "nitrogen": 0}, "what": "one periodic stack of amorphous P₀.₉La₀.₁O₂.₄ and GaN(0001), with two interfaces", "formula": "Ga120La3H18N120O86P29", "method": "Quenched from the melt with the learned potential PET-MAD, and partly relaxed in r²SCAN with the channel's inner planes held. The barriers use this stack's line-up, HSE06 edges for the channel, and dielectric-dependent PBE0 edges for the vibrating glass. The channel is two mirrored halves, whose backs are capped with hydrogen and face each other across a gap.", "check_against_measurements": {"summary": "Barriers for holes were compared with 18 photoemission values from three groups, mostly of simple oxides on GaN. A change of insulator within one group's values was 0.63 eV off, against 1.03 eV for predicting no change, but among the metal oxides alone it was hardly better than predicting no change. Barriers for electrons failed the same check (1.6 eV off, no better than no change), and oxynitrides, the interface's own dipole and the other properties are unchecked.", "properties": {"barrier for holes": {"bar": "missed, with an error in a change of 0.63 eV, where 0.5 was allowed and predicting no change gives 1.03", "least_change_taken_as_resolved": "0.65 eV"}}, "failed": {"barrier for electrons": "an error in a change of 1.63 eV, against a bar of 0.50 and 1.60 for predicting no change"}}, "known_limit": "Against 12 measured cases on GaN and SiC, ten of this method's conduction edges were within about 0.8 eV, as often high as low. MgO's was about 3 eV too low, and that of an oxide of Al and Ti 1.5 eV too high. So a change in the barrier for electrons between insulators was no better than predicting none.", "caveats": ["By our own rule, a cell is partly crystallised if its cations' strongest Bragg peak is over half a perfect crystal's. Glassy ones have 0.15 to 0.4 of it, and some lie between.", "The hybrid's gaps of these glasses can miss those of real films by about 2 eV either way. Silica's is 9.9 eV against a measured 8.9 (Afanas'ev and Stesmans, 2000), and MgO's barriers on GaN are 2.3 eV for holes and 0.1 for electrons, against a measured 1.2 and 2.8 (Supardan and colleagues, 2019)."], "quench_ps": 14.1, "partly_crystallised": false, "strongest_bragg_peak_of_the_cations": 0.199, "barriers_ev": {"electrons": 5.57, "holes": -0.104}, "r2scan_gap_at_one_k_point_ev": 0.2, "largest_force_left_ev_angstrom": 0.181, "structure_from_learned_potential": {"lattice_angstrom": [[9.567, 5.524, 0.0], [-9.567, 5.524, 0.0], [0.0, 0.0, 49.726]], "sites_fractional": [["Ga", 0.0009, 0.4996, 0.5578], ["Ga", 0.1664, 0.8376, 0.5639], ["Ga", 0.9969, 0.0008, 0.5652], ["Ga", 0.1635, 0.3297, 0.5631], ["Ga", 0.3355, 0.6682, 0.5573], ["Ga", 0.3449, 0.1721, 0.5693], ["Ga", 0.5023, 0.5037, 0.5635], ["Ga", 0.6727, 0.8386, 0.564], ["Ga", 0.4946, 0.996, 0.5637], ["Ga", 0.6696, 0.3308, 0.5654], ["Ga", 0.8345, 0.6645, 0.5641], ["Ga", 0.832, 0.1638, 0.5629], ["N", 0.1715, 0.6731, 0.5502], ["N", 0.3308, 0.0019, 0.5512], ["N", 0.1712, 0.165, 0.5534], ["N", 0.3323, 0.4984, 0.5509], ["N", 0.5038, 0.8326, 0.5505], ["N", 0.5046, 0.3371, 0.553], ["N", 0.669, 0.6688, 0.5522], ["N", 0.8352, 0.0009, 0.5494], ["N", 0.6638, 0.1636, 0.5518], ["N", 0.8299, 0.4984, 0.5493], ["N", 0.9973, 0.8333, 0.5519], ["N", 0.9984, 0.33, 0.5497], ["Ga", 0.1671, 0.669, 0.5105], ["Ga", 0.3329, 0.0012, 0.5124], ["Ga", 0.1677, 0.165, 0.5132], ["Ga", 0.3331, 0.4982, 0.511], ["Ga", 0.5027, 0.8354, 0.5111], ["Ga", 0.5002, 0.3323, 0.513], ["Ga", 0.6675, 0.6674, 0.5123], ["Ga", 0.8342, 0.0002, 0.5114], ["Ga", 0.6666, 0.1669, 0.5123], ["Ga", 0.8307, 0.4996, 0.511], ["Ga", 0.9992, 0.8337, 0.5123], ["Ga", 0.9993, 0.3312, 0.5109], ["N", 0.0, 0.5, 0.4991], ["N", 0.1667, 0.8333, 0.4991], ["N", 0.0, 0.0, 0.4991], ["N", 0.1667, 0.3333, 0.4991], ["N", 0.3333, 0.6667, 0.4991], ["N", 0.3333, 0.1667, 0.4991], ["N", 0.5, 0.5, 0.4991], ["N", 0.6667, 0.8333, 0.4991], ["N", 0.5, 0.0, 0.4991], ["N", 0.6667, 0.3333, 0.4991], ["N", 0.8333, 0.6667, 0.4991], ["N", 0.8333, 0.1667, 0.4991], ["Ga", 0.0, 0.5, 0.4598], ["Ga", 0.1667, 0.8333, 0.4598], ["Ga", 0.0, 0.0, 0.4598], ["Ga", 0.1667, 0.3333, 0.4598], ["Ga", 0.3333, 0.6667, 0.4598], ["Ga", 0.3333, 0.1667, 0.4598], ["Ga", 0.5, 0.5, 0.4598], ["Ga", 0.6667, 0.8333, 0.4598], ["Ga", 0.5, 0.0, 0.4598], ["Ga", 0.6667, 0.3333, 0.4598], ["Ga", 0.8333, 0.6667, 0.4598], ["Ga", 0.8333, 0.1667, 0.4598], ["N", 0.1667, 0.6667, 0.4469], ["N", 0.3333, 1.0, 0.4469], ["N", 0.1667, 0.1667, 0.4469], ["N", 0.3333, 0.5, 0.4469], ["N", 0.5, 0.8333, 0.4469], ["N", 0.5, 0.3333, 0.4469], ["N", 0.6667, 0.6667, 0.4469], ["N", 0.8333, 1.0, 0.4469], ["N", 0.6667, 0.1667, 0.4469], ["N", 0.8333, 0.5, 0.4469], ["N", 0.0, 0.8333, 0.4469], ["N", 1.0, 0.3333, 0.4469], ["Ga", 0.1667, 0.6667, 0.4076], ["Ga", 0.3333, 1.0, 0.4076], ["Ga", 0.1667, 0.1667, 0.4076], ["Ga", 0.3333, 0.5, 0.4076], ["Ga", 0.5, 0.8333, 0.4076], ["Ga", 0.5, 0.3333, 0.4076], ["Ga", 0.6667, 0.6667, 0.4076], ["Ga", 0.8333, 1.0, 0.4076], ["Ga", 0.6667, 0.1667, 0.4076], ["Ga", 0.8333, 0.5, 0.4076], ["Ga", 0.0, 0.8333, 0.4076], ["Ga", 1.0, 0.3333, 0.4076], ["N", 0.0, 0.5, 0.3947], ["N", 0.1667, 0.8333, 0.3947], ["N", 0.0, 0.0, 0.3947], ["N", 0.1667, 0.3333, 0.3947], ["N", 0.3333, 0.6667, 0.3947], ["N", 0.3333, 0.1667, 0.3947], ["N", 0.5, 0.5, 0.3947], ["N", 0.6667, 0.8333, 0.3947], ["N", 0.5, 0.0, 0.3947], ["N", 0.6667, 0.3333, 0.3947], ["N", 0.8333, 0.6667, 0.3947], ["N", 0.8333, 0.1667, 0.3947], ["Ga", 0.0, 0.5, 0.3553], ["Ga", 0.1667, 0.8333, 0.3553], ["Ga", 0.0, 0.0, 0.3553], ["Ga", 0.1667, 0.3333, 0.3553], ["Ga", 0.3333, 0.6667, 0.3553], ["Ga", 0.3333, 0.1667, 0.3553], ["Ga", 0.5, 0.5, 0.3553], ["Ga", 0.6667, 0.8333, 0.3553], ["Ga", 0.5, 0.0, 0.3553], ["Ga", 0.6667, 0.3333, 0.3553], ["Ga", 0.8333, 0.6667, 0.3553], ["Ga", 0.8333, 0.1667, 0.3553], ["N", 0.1667, 0.6667, 0.3425], ["N", 0.3333, 1.0, 0.3425], ["N", 0.1667, 0.1667, 0.3425], ["N", 0.3333, 0.5, 0.3425], ["N", 0.5, 0.8333, 0.3425], ["N", 0.5, 0.3333, 0.3425], ["N", 0.6667, 0.6667, 0.3425], ["N", 0.8333, 1.0, 0.3425], ["N", 0.6667, 0.1667, 0.3425], ["N", 0.8333, 0.5, 0.3425], ["N", 0.0, 0.8333, 0.3425], ["N", 1.0, 0.3333, 0.3425], ["H", 0.3333, 1.0, 0.3219], ["H", 0.1667, 0.1667, 0.3219], ["H", 0.3333, 0.5, 0.3219], ["H", 0.5, 0.8333, 0.3219], ["H", 0.6667, 0.6667, 0.3219], ["H", 0.6667, 0.1667, 0.3219], ["H", 0.8333, 0.5, 0.3219], ["H", 0.0, 0.8333, 0.3219], ["H", 1.0, 0.3333, 0.3219], ["Ga", 1.0, 0.5006, 0.0005], ["Ga", 0.166, 0.8321, 0.0005], ["Ga", 0.003, 0.006, 0.0], ["Ga", 0.1711, 0.3303, 0.0006], ["Ga", 0.3276, 0.6571, 0.0003], ["Ga", 0.3373, 0.164, 0.995], ["Ga", 0.5036, 0.4972, 0.0021], ["Ga", 0.6666, 0.8313, 0.0068], ["Ga", 0.4979, 0.9973, 0.9995], ["Ga", 0.6677, 0.3324, 0.0009], ["Ga", 0.838, 0.6667, 0.9998], ["Ga", 0.8351, 0.1685, 0.0003], ["N", 0.1682, 0.6654, 0.0135], ["N", 0.3332, 0.9981, 0.0127], ["N", 0.1718, 0.165, 0.0126], ["N", 0.3356, 0.4969, 0.0134], ["N", 0.4965, 0.8272, 0.0119], ["N", 0.5005, 0.3285, 0.0131], ["N", 0.6715, 0.6668, 0.0132], ["N", 0.8327, 0.9999, 0.013], ["N", 0.6669, 0.1631, 0.0123], ["N", 0.8324, 0.4983, 0.0135], ["N", 0.9998, 0.8378, 0.0126], ["N", 0.0032, 0.3341, 0.0128], ["Ga", 0.1666, 0.6667, 0.0524], ["Ga", 0.3329, 0.0007, 0.0517], ["Ga", 0.1689, 0.1667, 0.0518], ["Ga", 0.3331, 0.4992, 0.0526], ["Ga", 0.4976, 0.8328, 0.0527], ["Ga", 0.4989, 0.3307, 0.052], ["Ga", 0.6678, 0.6651, 0.0532], ["Ga", 0.8355, 0.0018, 0.053], ["Ga", 0.6666, 0.1663, 0.052], ["Ga", 0.833, 0.4994, 0.0525], ["Ga", 0.0003, 0.8343, 0.052], ["Ga", 0.0009, 0.3342, 0.0522], ["N", 0.0, 0.5, 0.0651], ["N", 0.1667, 0.8333, 0.0651], ["N", 0.0, 0.0, 0.0651], ["N", 0.1667, 0.3333, 0.0651], ["N", 0.3333, 0.6667, 0.0651], ["N", 0.3333, 0.1667, 0.0651], ["N", 0.5, 0.5, 0.0651], ["N", 0.6667, 0.8333, 0.0651], ["N", 0.5, 0.0, 0.0651], ["N", 0.6667, 0.3333, 0.0651], ["N", 0.8333, 0.6667, 0.0651], ["N", 0.8333, 0.1667, 0.0651], ["Ga", 0.0, 0.5, 0.1045], ["Ga", 0.1667, 0.8333, 0.1045], ["Ga", 0.0, 0.0, 0.1045], ["Ga", 0.1667, 0.3333, 0.1045], ["Ga", 0.3333, 0.6667, 0.1045], ["Ga", 0.3333, 0.1667, 0.1045], ["Ga", 0.5, 0.5, 0.1045], ["Ga", 0.6667, 0.8333, 0.1045], ["Ga", 0.5, 0.0, 0.1045], ["Ga", 0.6667, 0.3333, 0.1045], ["Ga", 0.8333, 0.6667, 0.1045], ["Ga", 0.8333, 0.1667, 0.1045], ["N", 0.1667, 0.6667, 0.1173], ["N", 0.3333, 1.0, 0.1173], ["N", 0.1667, 0.1667, 0.1173], ["N", 0.3333, 0.5, 0.1173], ["N", 0.5, 0.8333, 0.1173], ["N", 0.5, 0.3333, 0.1173], ["N", 0.6667, 0.6667, 0.1173], ["N", 0.8333, 1.0, 0.1173], ["N", 0.6667, 0.1667, 0.1173], ["N", 0.8333, 0.5, 0.1173], ["N", 0.0, 0.8333, 0.1173], ["N", 1.0, 0.3333, 0.1173], ["Ga", 0.1667, 0.6667, 0.1567], ["Ga", 0.3333, 1.0, 0.1567], ["Ga", 0.1667, 0.1667, 0.1567], ["Ga", 0.3333, 0.5, 0.1567], ["Ga", 0.5, 0.8333, 0.1567], ["Ga", 0.5, 0.3333, 0.1567], ["Ga", 0.6667, 0.6667, 0.1567], ["Ga", 0.8333, 1.0, 0.1567], ["Ga", 0.6667, 0.1667, 0.1567], ["Ga", 0.8333, 0.5, 0.1567], ["Ga", 0.0, 0.8333, 0.1567], ["Ga", 1.0, 0.3333, 0.1567], ["N", 0.0, 0.5, 0.1696], ["N", 0.1667, 0.8333, 0.1696], ["N", 0.0, 0.0, 0.1696], ["N", 0.1667, 0.3333, 0.1696], ["N", 0.3333, 0.6667, 0.1696], ["N", 0.3333, 0.1667, 0.1696], ["N", 0.5, 0.5, 0.1696], ["N", 0.6667, 0.8333, 0.1696], ["N", 0.5, 0.0, 0.1696], ["N", 0.6667, 0.3333, 0.1696], ["N", 0.8333, 0.6667, 0.1696], ["N", 0.8333, 0.1667, 0.1696], ["Ga", 0.0, 0.5, 0.2089], ["Ga", 0.1667, 0.8333, 0.2089], ["Ga", 0.0, 0.0, 0.2089], ["Ga", 0.1667, 0.3333, 0.2089], ["Ga", 0.3333, 0.6667, 0.2089], ["Ga", 0.3333, 0.1667, 0.2089], ["Ga", 0.5, 0.5, 0.2089], ["Ga", 0.6667, 0.8333, 0.2089], ["Ga", 0.5, 0.0, 0.2089], ["Ga", 0.6667, 0.3333, 0.2089], ["Ga", 0.8333, 0.6667, 0.2089], ["Ga", 0.8333, 0.1667, 0.2089], ["N", 0.1667, 0.6667, 0.2218], ["N", 0.3333, 1.0, 0.2218], ["N", 0.1667, 0.1667, 0.2218], ["N", 0.3333, 0.5, 0.2218], ["N", 0.5, 0.8333, 0.2218], ["N", 0.5, 0.3333, 0.2218], ["N", 0.6667, 0.6667, 0.2218], ["N", 0.8333, 1.0, 0.2218], ["N", 0.6667, 0.1667, 0.2218], ["N", 0.8333, 0.5, 0.2218], ["N", 0.0, 0.8333, 0.2218], ["N", 1.0, 0.3333, 0.2218], ["H", 0.3333, 1.0, 0.2423], ["H", 0.1667, 0.1667, 0.2423], ["H", 0.3333, 0.5, 0.2423], ["H", 0.5, 0.8333, 0.2423], ["H", 0.6667, 0.6667, 0.2423], ["H", 0.6667, 0.1667, 0.2423], ["H", 0.8333, 0.5, 0.2423], ["H", 0.0, 0.8333, 0.2423], ["H", 1.0, 0.3333, 0.2423], ["P", 0.0188, 0.5163, 0.7382], ["O", 0.3078, 0.8848, 0.7398], ["O", 0.889, 0.7902, 0.7453], ["O", 0.5894, 0.1056, 0.6347], ["O", 0.3533, 0.7092, 0.8591], ["O", 0.821, 0.1352, 0.5993], ["P", 0.4664, 0.0443, 0.6167], ["P", 0.3993, 0.8661, 0.763], ["P", 0.1664, 0.889, 0.6305], ["O", 0.5448, 0.2659, 0.7599], ["O", 0.1609, 0.231, 0.6963], ["O", 0.439, 0.2254, 0.8606], ["O", 0.6274, 0.3174, 0.673], ["O", 0.2972, 0.4154, 0.6374], ["O", 0.9209, 0.5074, 0.6375], ["O", 0.0172, 0.0746, 0.9648], ["P", 0.3125, 0.2788, 0.7107], ["O", 0.0047, 0.6678, 0.9227], ["O", 0.1503, 0.867, 0.6], ["O", 0.4997, 0.3539, 0.929], ["O", 0.4706, 0.1521, 0.596], ["O", 0.9621, 0.0138, 0.6012], ["O", 0.1728, 0.5488, 0.63], ["O", 0.8626, 0.6643, 0.9633], ["O", 0.5441, 0.9077, 0.7459], ["O", 0.115, 0.824, 0.7057], ["O", 0.4349, 0.9695, 0.784], ["O", 0.1417, 0.3678, 0.5981], ["P", 0.4314, 0.4065, 0.9491], ["O", 0.1072, 0.5499, 0.8519], ["O", 0.2965, 0.5976, 0.9641], ["P", 0.0306, 0.1759, 0.7155], ["O", 0.3346, 0.8161, 0.6933], ["O", 0.2418, 0.1341, 0.825], ["O", 0.8793, 0.617, 0.6765], ["P", 0.6189, 0.3043, 0.9339], ["P", 0.2471, 0.621, 0.8375], ["O", 0.9139, 0.4205, 0.7192], ["P", 0.8732, 0.5127, 0.6077], ["O", 0.316, 0.1584, 0.7215], ["P", 0.9816, 0.1732, 0.9492], ["O", 0.9922, 0.1777, 0.9202], ["O", 0.5279, 0.1442, 0.9267], ["La", 0.7801, 0.1871, 0.6657], ["O", 0.2786, 0.542, 0.8169], ["La", 0.1802, 0.7004, 0.891], ["O", 0.9931, 0.0057, 0.718], ["O", 0.9656, 0.6205, 0.7511], ["O", 0.4897, 0.2306, 0.81], ["La", 0.2884, 0.4803, 0.769], ["O", 0.1596, 0.5096, 0.9203], ["O", 0.147, 0.7442, 0.6425], ["P", 0.862, 0.8707, 0.7233], ["P", 0.1697, 0.0485, 0.7979], ["P", 0.4818, 0.8365, 0.6828], ["O", 0.9881, 0.5257, 0.9642], ["P", 0.2208, 0.7924, 0.715], ["O", 0.7002, 0.8691, 0.6003], ["P", 0.9941, 0.6605, 0.9525], ["O", 0.3322, 0.3004, 0.9695], ["O", 0.516, 0.7518, 0.7065], ["O", 0.3954, 0.3207, 0.6811], ["O", 0.3365, 0.7134, 0.7681], ["O", 0.0716, 0.2363, 0.7426], ["P", 0.0812, 0.5881, 0.6493], ["P", 0.5427, 0.3842, 0.6698], ["P", 0.5785, 0.7966, 0.7354], ["O", 0.2415, 0.7471, 0.8184], ["O", 0.7456, 0.9013, 0.7316], ["P", 0.4437, 0.2538, 0.7798], ["O", 0.3261, 0.9053, 0.9227], ["O", 0.2917, 0.1063, 0.7773], ["O", 0.0403, 0.0415, 0.7902], ["O", 0.8018, 0.7749, 0.698], ["O", 0.5391, 0.5338, 0.9649], ["P", 0.393, 0.1594, 0.8346], ["O", 0.1458, 0.8964, 0.8059], ["O", 0.0802, 0.5415, 0.6764], ["O", 0.031, 0.2977, 0.645], ["O", 0.1213, 0.3428, 0.9611], ["O", 0.1254, 0.788, 0.965], ["O", 0.7452, 0.3711, 0.6013], ["O", 0.0062, 0.5391, 0.5933], ["O", 0.8147, 0.0153, 0.6417], ["O", 0.4481, 0.9219, 0.5987], ["O", 0.7383, 0.5737, 0.7745], ["P", 0.4067, 0.014, 0.9432], ["O", 0.3395, 0.4482, 0.9317], ["P", 0.22, 0.8634, 0.8297], ["O", 0.5154, 0.401, 0.6388], ["O", 0.3655, 0.0016, 0.8338], ["P", 0.8253, 0.0065, 0.6119], ["O", 0.55, 0.6751, 0.7518], ["O", 0.1633, 0.6364, 0.7246], ["O", 0.399, 0.361, 0.784], ["O", 0.3332, 0.0735, 0.9605], ["O", 0.8577, 0.1741, 0.9633], ["P", 0.8272, 0.6226, 0.7513], ["P", 0.402, 0.3963, 0.6188], ["O", 0.8417, 0.6306, 0.6019], ["O", 0.1421, 0.8299, 0.8555], ["O", 0.3569, 0.413, 0.7252], ["P", 0.7751, 0.6189, 0.6934], ["O", 0.7392, 0.3846, 0.9171], ["O", 0.6208, 0.5413, 0.6814], ["O", 0.7499, 0.5594, 0.723], ["O", 0.5922, 0.9872, 0.6863], ["O", 0.908, 0.1613, 0.7004], ["O", 0.3312, 0.9896, 0.6353], ["O", 0.4872, 0.9682, 0.963], ["O", 0.3223, 0.263, 0.6032], ["P", 0.2233, 0.4816, 0.9434], ["O", 0.4595, 0.7607, 0.6576], ["P", 0.1475, 0.3944, 0.6279], ["O", 0.6337, 0.3107, 0.9647], ["O", 0.068, 0.4685, 0.7616], ["O", 0.4845, 0.523, 0.6008], ["O", 0.083, 0.9348, 0.6449]]}, "structure_after_r2scan": {"lattice_angstrom": [[9.567, 5.524, 0.0], [-9.567, 5.524, 0.0], [0.0, 0.0, 49.726]], "sites_fractional": [["Ga", 0.0005, 0.5016, 0.5582], ["Ga", 0.1694, 0.8452, 0.5637], ["Ga", 0.9986, 0.0034, 0.5666], ["Ga", 0.1634, 0.3316, 0.5643], ["Ga", 0.3355, 0.6704, 0.5582], ["Ga", 0.3439, 0.1724, 0.5694], ["Ga", 0.5021, 0.5043, 0.564], ["Ga", 0.6746, 0.8418, 0.5653], ["Ga", 0.4995, 0.0006, 0.5637], ["Ga", 0.6655, 0.3286, 0.5682], ["Ga", 0.8356, 0.6666, 0.5639], ["Ga", 0.8338, 0.166, 0.5628], ["N", 0.1725, 0.6774, 0.5503], ["N", 0.3366, 0.0063, 0.5508], ["N", 0.1705, 0.1674, 0.5535], ["N", 0.3321, 0.5003, 0.5515], ["N", 0.5049, 0.8345, 0.5511], ["N", 0.5045, 0.3391, 0.553], ["N", 0.6689, 0.6709, 0.5527], ["N", 0.8365, 0.002, 0.5497], ["N", 0.6673, 0.1682, 0.5516], ["N", 0.8282, 0.4981, 0.5499], ["N", 0.9983, 0.8362, 0.5518], ["N", 0.0006, 0.3334, 0.5499], ["Ga", 0.1674, 0.6696, 0.5108], ["Ga", 0.3341, 0.0021, 0.5123], ["Ga", 0.1675, 0.1654, 0.5136], ["Ga", 0.333, 0.4981, 0.5116], ["Ga", 0.503, 0.8357, 0.5116], ["Ga", 0.5007, 0.3326, 0.5134], ["Ga", 0.6674, 0.6677, 0.5128], ["Ga", 0.8344, 0.0002, 0.5118], ["Ga", 0.6671, 0.1682, 0.5126], ["Ga", 0.8299, 0.4991, 0.5116], ["Ga", 0.9991, 0.8343, 0.5125], ["Ga", 0.9997, 0.3316, 0.5112], ["N", 0.0, 0.5, 0.4991], ["N", 0.1667, 0.8333, 0.4991], ["N", 0.0, 0.0, 0.4991], ["N", 0.1667, 0.3333, 0.4991], ["N", 0.3333, 0.6667, 0.4991], ["N", 0.3333, 0.1667, 0.4991], ["N", 0.5, 0.5, 0.4991], ["N", 0.6667, 0.8333, 0.4991], ["N", 0.5, 0.0, 0.4991], ["N", 0.6667, 0.3333, 0.4991], ["N", 0.8333, 0.6667, 0.4991], ["N", 0.8333, 0.1667, 0.4991], ["Ga", 0.0, 0.5, 0.4598], ["Ga", 0.1667, 0.8333, 0.4598], ["Ga", 0.0, 0.0, 0.4598], ["Ga", 0.1667, 0.3333, 0.4598], ["Ga", 0.3333, 0.6667, 0.4598], ["Ga", 0.3333, 0.1667, 0.4598], ["Ga", 0.5, 0.5, 0.4598], ["Ga", 0.6667, 0.8333, 0.4598], ["Ga", 0.5, 0.0, 0.4598], ["Ga", 0.6667, 0.3333, 0.4598], ["Ga", 0.8333, 0.6667, 0.4598], ["Ga", 0.8333, 0.1667, 0.4598], ["N", 0.1667, 0.6667, 0.4469], ["N", 0.3333, 1.0, 0.4469], ["N", 0.1667, 0.1667, 0.4469], ["N", 0.3333, 0.5, 0.4469], ["N", 0.5, 0.8333, 0.4469], ["N", 0.5, 0.3333, 0.4469], ["N", 0.6667, 0.6667, 0.4469], ["N", 0.8333, 1.0, 0.4469], ["N", 0.6667, 0.1667, 0.4469], ["N", 0.8333, 0.5, 0.4469], ["N", 0.0, 0.8333, 0.4469], ["N", 1.0, 0.3333, 0.4469], ["Ga", 0.1667, 0.6667, 0.4076], ["Ga", 0.3333, 1.0, 0.4076], ["Ga", 0.1667, 0.1667, 0.4076], ["Ga", 0.3333, 0.5, 0.4076], ["Ga", 0.5, 0.8333, 0.4076], ["Ga", 0.5, 0.3333, 0.4076], ["Ga", 0.6667, 0.6667, 0.4076], ["Ga", 0.8333, 1.0, 0.4076], ["Ga", 0.6667, 0.1667, 0.4076], ["Ga", 0.8333, 0.5, 0.4076], ["Ga", 0.0, 0.8333, 0.4076], ["Ga", 1.0, 0.3333, 0.4076], ["N", 0.0, 0.5, 0.3947], ["N", 0.1667, 0.8333, 0.3947], ["N", 0.0, 0.0, 0.3947], ["N", 0.1667, 0.3333, 0.3947], ["N", 0.3333, 0.6667, 0.3947], ["N", 0.3333, 0.1667, 0.3947], ["N", 0.5, 0.5, 0.3947], ["N", 0.6667, 0.8333, 0.3947], ["N", 0.5, 0.0, 0.3947], ["N", 0.6667, 0.3333, 0.3947], ["N", 0.8333, 0.6667, 0.3947], ["N", 0.8333, 0.1667, 0.3947], ["Ga", 0.0, 0.5, 0.3553], ["Ga", 0.1667, 0.8333, 0.3553], ["Ga", 0.0, 0.0, 0.3553], ["Ga", 0.1667, 0.3333, 0.3553], ["Ga", 0.3333, 0.6667, 0.3553], ["Ga", 0.3333, 0.1667, 0.3553], ["Ga", 0.5, 0.5, 0.3553], ["Ga", 0.6667, 0.8333, 0.3553], ["Ga", 0.5, 0.0, 0.3553], ["Ga", 0.6667, 0.3333, 0.3553], ["Ga", 0.8333, 0.6667, 0.3553], ["Ga", 0.8333, 0.1667, 0.3553], ["N", 0.1667, 0.6667, 0.3425], ["N", 0.3333, 1.0, 0.3425], ["N", 0.1667, 0.1667, 0.3425], ["N", 0.3333, 0.5, 0.3425], ["N", 0.5, 0.8333, 0.3425], ["N", 0.5, 0.3333, 0.3425], ["N", 0.6667, 0.6667, 0.3425], ["N", 0.8333, 1.0, 0.3425], ["N", 0.6667, 0.1667, 0.3425], ["N", 0.8333, 0.5, 0.3425], ["N", 0.0, 0.8333, 0.3425], ["N", 1.0, 0.3333, 0.3425], ["H", 0.3333, 1.0, 0.3219], ["H", 0.1667, 0.1667, 0.3219], ["H", 0.3333, 0.5, 0.3219], ["H", 0.5, 0.8333, 0.3219], ["H", 0.6667, 0.6667, 0.3219], ["H", 0.6667, 0.1667, 0.3219], ["H", 0.8333, 0.5, 0.3219], ["H", 0.0, 0.8333, 0.3219], ["H", 1.0, 0.3333, 0.3219], ["Ga", 0.998, 0.5, 0.0004], ["Ga", 0.1638, 0.8315, 0.0003], ["Ga", 0.0013, 0.0046, 0.9998], ["Ga", 0.1702, 0.3299, 0.0001], ["Ga", 0.3257, 0.6567, 0.0], ["Ga", 0.335, 0.1638, 0.9949], ["Ga", 0.5013, 0.4965, 0.0017], ["Ga", 0.6649, 0.8307, 0.0061], ["Ga", 0.4954, 0.9969, 0.9995], ["Ga", 0.6658, 0.3322, 0.0006], ["Ga", 0.8354, 0.6657, 0.0005], ["Ga", 0.8333, 0.168, 0.0001], ["N", 0.1666, 0.6649, 0.0135], ["N", 0.331, 0.9973, 0.0128], ["N", 0.1696, 0.1646, 0.0126], ["N", 0.3339, 0.4967, 0.0134], ["N", 0.4949, 0.8268, 0.012], ["N", 0.499, 0.3286, 0.0131], ["N", 0.6688, 0.666, 0.0134], ["N", 0.8312, 0.9993, 0.013], ["N", 0.6653, 0.1629, 0.0123], ["N", 0.8306, 0.4972, 0.0138], ["N", 0.9981, 0.8375, 0.013], ["N", 0.0018, 0.3336, 0.0127], ["Ga", 0.1664, 0.6667, 0.0523], ["Ga", 0.3325, 0.0005, 0.0516], ["Ga", 0.1687, 0.1667, 0.0516], ["Ga", 0.3328, 0.4991, 0.0524], ["Ga", 0.4973, 0.8327, 0.0525], ["Ga", 0.4988, 0.3309, 0.0519], ["Ga", 0.6674, 0.6651, 0.053], ["Ga", 0.8352, 0.0016, 0.0528], ["Ga", 0.6664, 0.1664, 0.0518], ["Ga", 0.8327, 0.4991, 0.0525], ["Ga", 0.0003, 0.8345, 0.052], ["Ga", 0.0008, 0.3342, 0.0519], ["N", 0.0, 0.5, 0.0651], ["N", 0.1667, 0.8333, 0.0651], ["N", 0.0, 0.0, 0.0651], ["N", 0.1667, 0.3333, 0.0651], ["N", 0.3333, 0.6667, 0.0651], ["N", 0.3333, 0.1667, 0.0651], ["N", 0.5, 0.5, 0.0651], ["N", 0.6667, 0.8333, 0.0651], ["N", 0.5, 0.0, 0.0651], ["N", 0.6667, 0.3333, 0.0651], ["N", 0.8333, 0.6667, 0.0651], ["N", 0.8333, 0.1667, 0.0651], ["Ga", 0.0, 0.5, 0.1045], ["Ga", 0.1667, 0.8333, 0.1045], ["Ga", 0.0, 0.0, 0.1045], ["Ga", 0.1667, 0.3333, 0.1045], ["Ga", 0.3333, 0.6667, 0.1045], ["Ga", 0.3333, 0.1667, 0.1045], ["Ga", 0.5, 0.5, 0.1045], ["Ga", 0.6667, 0.8333, 0.1045], ["Ga", 0.5, 0.0, 0.1045], ["Ga", 0.6667, 0.3333, 0.1045], ["Ga", 0.8333, 0.6667, 0.1045], ["Ga", 0.8333, 0.1667, 0.1045], ["N", 0.1667, 0.6667, 0.1173], ["N", 0.3333, 1.0, 0.1173], ["N", 0.1667, 0.1667, 0.1173], ["N", 0.3333, 0.5, 0.1173], ["N", 0.5, 0.8333, 0.1173], ["N", 0.5, 0.3333, 0.1173], ["N", 0.6667, 0.6667, 0.1173], ["N", 0.8333, 1.0, 0.1173], ["N", 0.6667, 0.1667, 0.1173], ["N", 0.8333, 0.5, 0.1173], ["N", 0.0, 0.8333, 0.1173], ["N", 1.0, 0.3333, 0.1173], ["Ga", 0.1667, 0.6667, 0.1567], ["Ga", 0.3333, 1.0, 0.1567], ["Ga", 0.1667, 0.1667, 0.1567], ["Ga", 0.3333, 0.5, 0.1567], ["Ga", 0.5, 0.8333, 0.1567], ["Ga", 0.5, 0.3333, 0.1567], ["Ga", 0.6667, 0.6667, 0.1567], ["Ga", 0.8333, 1.0, 0.1567], ["Ga", 0.6667, 0.1667, 0.1567], ["Ga", 0.8333, 0.5, 0.1567], ["Ga", 0.0, 0.8333, 0.1567], ["Ga", 1.0, 0.3333, 0.1567], ["N", 0.0, 0.5, 0.1696], ["N", 0.1667, 0.8333, 0.1696], ["N", 0.0, 0.0, 0.1696], ["N", 0.1667, 0.3333, 0.1696], ["N", 0.3333, 0.6667, 0.1696], ["N", 0.3333, 0.1667, 0.1696], ["N", 0.5, 0.5, 0.1696], ["N", 0.6667, 0.8333, 0.1696], ["N", 0.5, 0.0, 0.1696], ["N", 0.6667, 0.3333, 0.1696], ["N", 0.8333, 0.6667, 0.1696], ["N", 0.8333, 0.1667, 0.1696], ["Ga", 0.0, 0.5, 0.2089], ["Ga", 0.1667, 0.8333, 0.2089], ["Ga", 0.0, 0.0, 0.2089], ["Ga", 0.1667, 0.3333, 0.2089], ["Ga", 0.3333, 0.6667, 0.2089], ["Ga", 0.3333, 0.1667, 0.2089], ["Ga", 0.5, 0.5, 0.2089], ["Ga", 0.6667, 0.8333, 0.2089], ["Ga", 0.5, 0.0, 0.2089], ["Ga", 0.6667, 0.3333, 0.2089], ["Ga", 0.8333, 0.6667, 0.2089], ["Ga", 0.8333, 0.1667, 0.2089], ["N", 0.1667, 0.6667, 0.2218], ["N", 0.3333, 1.0, 0.2218], ["N", 0.1667, 0.1667, 0.2218], ["N", 0.3333, 0.5, 0.2218], ["N", 0.5, 0.8333, 0.2218], ["N", 0.5, 0.3333, 0.2218], ["N", 0.6667, 0.6667, 0.2218], ["N", 0.8333, 1.0, 0.2218], ["N", 0.6667, 0.1667, 0.2218], ["N", 0.8333, 0.5, 0.2218], ["N", 0.0, 0.8333, 0.2218], ["N", 1.0, 0.3333, 0.2218], ["H", 0.3333, 1.0, 0.2423], ["H", 0.1667, 0.1667, 0.2423], ["H", 0.3333, 0.5, 0.2423], ["H", 0.5, 0.8333, 0.2423], ["H", 0.6667, 0.6667, 0.2423], ["H", 0.6667, 0.1667, 0.2423], ["H", 0.8333, 0.5, 0.2423], ["H", 0.0, 0.8333, 0.2423], ["H", 1.0, 0.3333, 0.2423], ["P", 0.0047, 0.513, 0.732], ["O", 0.2688, 0.8762, 0.7483], ["O", 0.8449, 0.7611, 0.7484], ["O", 0.6108, 0.1356, 0.6355], ["O", 0.3192, 0.7033, 0.856], ["O", 0.8203, 0.1424, 0.5989], ["P", 0.4911, 0.0733, 0.617], ["P", 0.3646, 0.8471, 0.7689], ["P", 0.1889, 0.9246, 0.6277], ["O", 0.5096, 0.2389, 0.7694], ["O", 0.1478, 0.1955, 0.7009], ["O", 0.3846, 0.1803, 0.8695], ["O", 0.6217, 0.3216, 0.6757], ["O", 0.2936, 0.4143, 0.6375], ["O", 0.9446, 0.5425, 0.6379], ["O", 0.0128, 0.0712, 0.9646], ["P", 0.3052, 0.2555, 0.7134], ["O", 0.989, 0.6633, 0.9233], ["O", 0.1784, 0.9338, 0.5967], ["O", 0.4929, 0.3518, 0.929], ["O", 0.4961, 0.1785, 0.5948], ["O", 0.962, 0.0224, 0.6021], ["O", 0.1888, 0.5654, 0.6293], ["O", 0.8537, 0.6614, 0.9642], ["O", 0.5068, 0.8943, 0.7498], ["O", 0.0917, 0.8384, 0.7118], ["O", 0.406, 0.9421, 0.7915], ["O", 0.1339, 0.3683, 0.5993], ["P", 0.4272, 0.407, 0.949], ["O", 0.0727, 0.531, 0.855], ["O", 0.2912, 0.5958, 0.964], ["P", 0.0217, 0.1567, 0.7204], ["O", 0.3336, 0.8705, 0.7013], ["O", 0.1974, 0.118, 0.8328], ["O", 0.8597, 0.6282, 0.6766], ["P", 0.6117, 0.3021, 0.9338], ["P", 0.2017, 0.6044, 0.8371], ["O", 0.9168, 0.4316, 0.7089], ["P", 0.8861, 0.5324, 0.6085], ["O", 0.3276, 0.1437, 0.7226], ["P", 0.9766, 0.1694, 0.9489], ["O", 0.9888, 0.1769, 0.9201], ["O", 0.521, 0.1419, 0.927], ["La", 0.7865, 0.2117, 0.6729], ["O", 0.2251, 0.5213, 0.8164], ["La", 0.162, 0.6914, 0.8909], ["O", 0.9621, 0.9848, 0.7241], ["O", 0.9324, 0.5931, 0.7476], ["O", 0.4473, 0.216, 0.8193], ["La", 0.2583, 0.4588, 0.7695], ["O", 0.149, 0.503, 0.9207], ["O", 0.17, 0.7704, 0.6301], ["P", 0.8254, 0.8526, 0.7277], ["P", 0.1267, 0.0434, 0.8048], ["P", 0.4646, 0.8748, 0.6868], ["O", 0.9802, 0.5228, 0.9644], ["P", 0.2013, 0.8109, 0.7202], ["O", 0.7014, 0.8768, 0.6014], ["P", 0.9842, 0.6574, 0.9529], ["O", 0.3295, 0.3027, 0.9698], ["O", 0.4948, 0.7719, 0.7066], ["O", 0.3791, 0.3051, 0.6824], ["O", 0.3013, 0.6925, 0.7709], ["O", 0.0691, 0.2193, 0.7471], ["P", 0.1112, 0.631, 0.6462], ["P", 0.5267, 0.376, 0.6714], ["P", 0.5433, 0.7905, 0.7366], ["O", 0.1732, 0.7211, 0.8192], ["O", 0.7139, 0.8911, 0.7358], ["P", 0.4088, 0.2375, 0.7881], ["O", 0.3168, 0.9021, 0.9236], ["O", 0.2537, 0.0921, 0.7853], ["O", 0.0069, 0.0539, 0.7967], ["O", 0.7651, 0.7652, 0.7013], ["O", 0.5352, 0.5351, 0.9645], ["P", 0.3439, 0.1316, 0.8422], ["O", 0.086, 0.8834, 0.8111], ["O", 0.1258, 0.6264, 0.6746], ["O", 0.0329, 0.3233, 0.6474], ["O", 0.1171, 0.3407, 0.9614], ["O", 0.1168, 0.7848, 0.9653], ["O", 0.7557, 0.3918, 0.6032], ["O", 0.0135, 0.5498, 0.5931], ["O", 0.8173, 0.0318, 0.6425], ["O", 0.4679, 0.9468, 0.5997], ["O", 0.7082, 0.5331, 0.7741], ["P", 0.3997, 0.0119, 0.9435], ["O", 0.3339, 0.4467, 0.9315], ["P", 0.161, 0.8392, 0.8327], ["O", 0.4996, 0.3815, 0.6397], ["O", 0.3096, 0.9728, 0.8375], ["P", 0.8255, 0.0173, 0.613], ["O", 0.5091, 0.6574, 0.7492], ["O", 0.1508, 0.6495, 0.724], ["O", 0.3694, 0.3495, 0.7902], ["O", 0.3269, 0.0722, 0.9609], ["O", 0.8524, 0.1695, 0.9632], ["P", 0.7935, 0.5928, 0.7507], ["P", 0.3952, 0.3881, 0.6193], ["O", 0.8587, 0.652, 0.6015], ["O", 0.0874, 0.8014, 0.8591], ["O", 0.3441, 0.3883, 0.7277], ["P", 0.7494, 0.6161, 0.6936], ["O", 0.7326, 0.3808, 0.9171], ["O", 0.5968, 0.5366, 0.6805], ["O", 0.7182, 0.5411, 0.7219], ["O", 0.5886, 0.019, 0.691], ["O", 0.9076, 0.1593, 0.7049], ["O", 0.3514, 0.0248, 0.634], ["O", 0.4808, 0.9665, 0.9632], ["O", 0.3131, 0.2568, 0.6031], ["P", 0.2172, 0.479, 0.9434], ["O", 0.4291, 0.8121, 0.6601], ["P", 0.1481, 0.4055, 0.6288], ["O", 0.6264, 0.3099, 0.9647], ["O", 0.0433, 0.445, 0.7533], ["O", 0.4833, 0.5147, 0.6015], ["O", 0.1008, 0.9516, 0.6451]]}, "definitions": "The barrier for holes is the channel's valence edge less the insulator's, and that for electrons is the insulator's conduction edge less the channel's. By our own rule, the glass's valence edge passes over one filled level for every 20 anions, which in oxides usually puts it 0.2 to 0.7 eV under the highest, and with nitrogen can put it further. Its conduction edge passes over up to as many empty levels that are spread over fewer than ten atoms.", "run_times": ["r²SCAN and HSE06 on the channel's crystal (4 atoms): 11 s on 16 vCPUs (Intel Xeon).", "melt, quench and vibrations of the glass with PET-MAD, 6 runs (109 atoms): 1,582 to 3,627 s each on 4 vCPUs (AMD EPYC).", "r²SCAN relaxation of the glass in the DFT code, 6 runs (109 atoms): 420 to 854 s each on 16 vCPUs (AMD EPYC, Intel Xeon).", "levels of the glass in the DFT code, once with HSE06 and twice with dielectric-dependent PBE0, 6 runs (109 atoms): 390 to 1,161 s each on 16 vCPUs (Intel Xeon).", "melt and quench of the insulator on the channel with PET-MAD, 10 runs (286 atoms): 1,241 to 1,899 s each on 16 vCPUs (AMD EPYC).", "r²SCAN relaxation of the stack in the DFT code, 10 runs (376 atoms): 629 to 1,102 s each on 16 vCPUs (Intel Xeon)."]}